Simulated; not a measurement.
{"formula": "Ba3YB9O18", "space_group": "P6_3/m", "property": "refractive index and optical absorption", "method": {"name": "r²SCAN by independent particles, moved to HSE06's gap, without excitons, local fields, phonons or spin–orbit coupling", "program": "dft", "known_error": "In our tests on 54 crystals with direct gaps over 1.2 eV, it missed the refractive index measured below the gap by 3% on average, while Abbe numbers were about a quarter too high, and absorption near the edge was often only half the measured."}, "notes": ["The onsets share the error of HSE06's gap. In our tests on 19 crystals other than halides to which it gave over 6 eV, HSE06 missed the measured gap, mostly an edge of absorption, by 0.65 eV on average, and was usually too narrow.", "The remaining notes are on the crystal's structure and ground state.", "The gap in r²SCAN is typically 20 to 30% too narrow, by our tests."], "structure": {"cell": {"a": 7.215, "c": 16.859}, "sites": [["Ba", "2a", 0, 0, 0.25], ["Ba", "4f", "1/3", "2/3", 0.1303], ["Y", "2b", 0, 0, 0], ["B", "6h", 0.4951, 0.1165, 0.25], ["B", "12i", 0.1647, 0.4495, 0.5824], ["O", "6h", 0.0814, 0.4143, 0.25], ["O", "6h", 0.458, 0.2905, 0.25], ["O", "12i", 0.0042, 0.2495, 0.5828], ["O", "12i", 0.1234, 0.62, 0.5816]], "relaxed_in": "r²SCAN", "starting_structure": "a measured one from the Crystallography Open Database"}, "values": {"refractive_index_at_long_wavelengths": 1.66, "electronic_permittivity": 2.77, "refractive_index_at_589_nm": 1.68, "refractive_index_at_589_nm_by_polarisation": {"across c": 1.71, "along c": 1.62}, "birefringence_at_long_wavelengths": 0.083, "birefringence_at_589_nm": 0.086, "abbe_number": 69, "onset_of_direct_absorption_at_1_per_μm_eV": 7.63, "onset_above_band_gap_eV": 0.54, "onset_of_direct_absorption_at_10_per_μm_eV": 8.31, "direct_absorption_at_589_nm_per_μm": 0, "efficiency_of_an_ideal_solar_cell_0.5_μm_thick_by_direct_absorption_percent": 0.0}, "ground_state": {"method": "r²SCAN", "program": "dft", "energy_above_hull_meV_per_atom": 8, "magnetic_order": "none"}, "notes_on_the_results": {"notes": ["Every transition is moved up by 1.12 eV, which makes the least direct gap 7.41 eV, as in HSE06. The band gap in HSE06 is 7.09 eV, and without phonons nothing is absorbed between the two.", "The transition across r²SCAN's least direct gap, at Γ, is forbidden or nearly so: its Kane energy 2|p|²/m is under 0.01 eV. The first transition at that point whose mean Kane energy is 1 eV or more lies 0.17 eV higher.", "Some polarisation reaches 1 per μm at 7.60 eV, and at 7.83 eV all of them do, a spread of 0.24 eV. By axis, it is first reached at 7.60 eV across c and 7.83 eV along c.", "Up to 14 eV, the mean ε₂, smoothed, has a peak of 4.0 at 9.7 eV."]}, "run_times": {"this_property": ["HSE06 single point with band energies (62 atoms, 18 k-points, bands at 2 k-points): 51 s on 32 vCPUs (AMD EPYC).", "r²SCAN single point with independent-particle optics, 2 runs (62 atoms, 32 k-points): 30 s (1 k-point for the optics, 159 empty bands) and 13 min (221 empty bands) on 16 vCPUs (AMD EPYC).", "Together these used 4.0 vCPU-hours."]}}